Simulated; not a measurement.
{"material": "amorphous Ni₇₅B₂₅", "nominal_atomic_percent": {"B": 25, "Ni": 75}, "how_its_cells_were_made": "The learned potential PET-MAD-S 1.6 cooled 6 melts of about 100 atoms (starting temperature 2400 to 2500 K) at 65 to 69 K/ps, with its pressure corrected to DFT's, to 45% of their starting temperature, and then to 300 K in a few ps. VASP, in r²SCAN at one k-point, with collinear spin from a ferromagnetic start, then relaxed each glass's atoms and volume at 0 K. So fast a quench leaves more disorder than a real glass has, and the composition may really crystallise or unmix.", "cell": "Number 2 of 6. One cell's values scatter about the glass's.", "atoms_in_the_cell": {"B": 26, "Ni": 77}, "structure": {"method": "A learned potential's quench, relaxed in r²SCAN by VASP.", "cubic_cell_side_angstrom": 9.888, "positions_angstrom": {"B": [[8.8, 1.37, 8.16], [4.59, 9.13, 0.88], [5.59, 7.82, 3.37], [1.1, 4.38, 7.7], [5.83, 2.65, 9.0], [2.66, 8.01, 4.17], [1.37, 1.49, 4.95], [0.31, 0.91, 9.26], [5.13, 0.91, 4.2], [3.28, 6.05, 1.67], [2.71, 2.36, 2.28], [9.52, 2.51, 2.19], [6.77, 1.42, 1.76], [3.18, 0.24, 7.33], [8.98, 3.98, 5.21], [8.81, 6.76, 6.58], [6.25, 9.67, 7.03], [7.28, 7.74, 9.5], [9.56, 5.71, 1.47], [3.3, 4.89, 4.57], [5.76, 4.22, 2.75], [5.39, 6.71, 6.93], [1.95, 6.78, 9.06], [4.09, 3.26, 6.99], [8.2, 0.81, 4.89], [9.38, 8.77, 2.9]], "Ni": [[8.27, 2.53, 6.51], [3.28, 6.76, 5.55], [5.07, 5.37, 1.07], [7.55, 3.63, 8.67], [0.09, 9.86, 4.71], [0.52, 5.28, 9.4], [9.37, 2.29, 4.3], [2.39, 8.38, 7.69], [0.09, 9.83, 1.19], [2.26, 6.14, 3.4], [4.62, 8.51, 6.92], [1.42, 4.36, 1.7], [5.34, 1.09, 0.47], [8.54, 8.11, 5.12], [6.98, 5.47, 7.12], [4.89, 5.06, 6.07], [7.1, 7.92, 7.29], [1.0, 7.55, 5.11], [1.93, 3.29, 4.07], [6.63, 4.33, 4.6], [4.88, 5.92, 3.56], [3.75, 7.91, 2.4], [3.65, 2.8, 0.58], [3.63, 4.17, 2.62], [8.96, 3.93, 0.87], [6.68, 2.0, 4.69], [4.88, 0.9, 6.13], [2.66, 4.46, 6.43], [1.06, 1.27, 2.88], [2.31, 0.51, 9.17], [7.52, 5.68, 0.17], [2.92, 5.15, 9.84], [8.41, 1.68, 0.44], [3.58, 6.32, 7.84], [1.44, 6.86, 1.21], [9.72, 6.81, 3.14], [5.93, 7.54, 1.27], [6.32, 3.42, 0.82], [7.26, 9.5, 0.91], [8.88, 6.88, 8.53], [5.09, 2.24, 2.65], [0.03, 8.44, 7.03], [5.69, 6.57, 8.89], [4.37, 8.85, 4.55], [1.15, 2.19, 0.72], [4.37, 3.1, 4.84], [9.17, 4.8, 7.07], [8.65, 9.35, 8.95], [2.75, 1.91, 6.34], [8.28, 0.6, 2.89], [4.84, 4.27, 8.62], [5.68, 8.98, 9.04], [2.29, 9.53, 5.6], [0.75, 0.82, 7.29], [5.59, 9.71, 2.59], [6.25, 7.03, 5.13], [2.38, 3.12, 8.48], [1.19, 6.33, 7.24], [6.01, 3.05, 6.86], [3.09, 0.42, 1.54], [4.27, 1.68, 8.29], [3.61, 7.57, 0.05], [7.31, 5.53, 2.52], [0.85, 8.39, 9.38], [3.21, 1.11, 3.9], [8.36, 5.81, 4.9], [9.47, 4.4, 3.2], [7.52, 7.96, 3.05], [1.49, 8.77, 2.85], [6.83, 1.14, 8.35], [8.84, 7.62, 1.03], [6.6, 9.48, 4.95], [9.86, 2.96, 8.64], [7.57, 2.97, 2.71], [0.69, 3.04, 6.22], [0.8, 5.21, 5.1], [8.21, 0.14, 6.67]]}}, "density": {"method": "The volume that VASP's r²SCAN gave after the learned potential's quench.", "known_error": "Against 31 measured amorphous metals it was 3% high on average, and its root-mean-square error in a change was 9%.", "g_per_cm3": 8.24}}